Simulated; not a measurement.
{"formula": "AlP", "space_group": "F-43m", "property": "a dopant's or impurity's charge states, levels and formation energy", "of": {"defect": "Sc on Al's site"}, "series": ["Guests on Al's site in AlP (F-43m)", "Sc on Al's site in different crystals"], "results": {"r²SCAN": {"method": {"name": "r²SCAN supercell at one k-point, searched from several starting structures in PBEsol, corrected for its size, and set against HSE06's band edges, with the energies of the states that are stable or nearly so from a larger supercell of 128 atoms", "program": "VASP 6.6.1 for the supercells and the alignment of the band edges, and our DFT code for the host's permittivities, gap in HSE06 and competing phases, with our own scripts for the search, the relaxations and the size correction", "known_error": "As it's run here, against 16 measured levels of s and p elements on a site (12 in Si or Ge), this method was 0.09 eV off on average, or 7% of the gap (34% at worst), where guessing mid-gap is 31% off. That passed our mark. It gave no value for 2 more. The tests of the method as it's run here weren't blind: the calculation, and our rules for which values count, were refined after results on those cases had been seen, though nothing was fitted to them. Formation energies were checked only for 8 interstitial 3d metals in Si, and were 0.43 eV (16%) from measured ones on average, and mostly too low.", "formation_energies": "They are VASP's, all lowered by 0.02 eV, which is our DFT code's difference from it on single points at a charge of 0, each with its own elements. That is because VASP's PAW files here are lighter."}, "values": {"host_band_gap_in_HSE06_eV": 2.28, "stable_charges": [0], "transition_levels": [], "formation_energy_with_fermi_level_at_valence_band_top_eV": {"0": 1.59, "-1": 4.42}, "formation_energy_with_fermi_level_in_mid_gap_eV": 1.59, "growth_for_these_energies": {"favours_the_defect": "most", "chemical_potentials_from_elements_at_0_K_eV": {"Sc": -3.39, "Al": -1.49}, "in_equilibrium_with": ["solid ScP from the Materials Project"]}}, "bader_charges": {"method": "Bader's partition of r²SCAN's density in our DFT code, on VASP's structures and spins, in units of e. They are usually much smaller than formal charges.", "by_the_cell's_charge": {"0": {"guest": 1.72, "atom_that_it_replaces": 2.21, "nearest_neighbours": [{"element": "P", "count": 4, "mean_charge": -2.1, "in_the_perfect_crystal": -2.21}]}}}, "second_code": {"method": "Our DFT code repeated the stable states in r²SCAN as single points on VASP's structures and spins, with its own PAW files and its own energies of the elements. It then searched each for a lower electronic state, with the spin free and the atoms held. The structures, the band edges, any change in a larger supercell and any hydrogen-like estimate are taken from the first calculation, so those aren't checked.", "formation_energy_from_the_elements_in_mid_gap": {"VASP_eV": -0.29, "dft_eV": -0.31, "difference_as_percent": -6.9}, "search_by_charge": {"0": "It found no state more than 0.05 eV lower."}}}, "HSE06": {"method": {"name": "HSE06 supercell at one k-point, with the atoms relaxed from where r²SCAN left them after a search in PBEsol, and corrected for its size, with r²SCAN's changes of energy in a larger supercell of 128 atoms", "program": "Our DFT code, after the semilocal runs in VASP 6.6.1, with our own scripts for the search, the relaxations and the size correction", "known_error": "As it's run here, against 18 measured levels of s and p elements on a site (13 in Si or Ge), this method was 0.08 eV off on average, or 9% of the gap (36% at worst), and mostly too high, where guessing mid-gap is 32% off. That passed our mark. The tests of the method as it's run here weren't blind: the calculation, and our rules for which values count, were refined after results on those cases had been seen, though nothing was fitted to them."}, "values": {"host_band_gap_eV": 2.28, "stable_charges": [0], "transition_levels": []}}, "DD-RSH-CAM": {"method": {"name": "DD-RSH-CAM supercell at one k-point, with the atoms relaxed from where r²SCAN left them after a search in PBEsol, and corrected for its size, with r²SCAN's changes of energy in a larger supercell of 128 atoms", "program": "Our DFT code, after the semilocal runs in VASP 6.6.1, with our own scripts for the search, the relaxations and the size correction", "known_error": "As it's run here, against 16 measured levels of s and p elements on a site (13 in Si or Ge), this method was 0.10 eV off on average, or 10% of the gap (42% at worst), and mostly too high, where guessing mid-gap is 31% off. That passed our mark. It gave no value for 2 more. The tests of the method as it's run here weren't blind: the calculation, and our rules for which values count, were refined after results on those cases had been seen, though nothing was fitted to them."}, "values": {"host_band_gap_eV": 2.49, "stable_charges": [0], "transition_levels": []}}}, "agreement": "The functionals r²SCAN, HSE06 and DD-RSH-CAM agree that this defect stays neutral, with no donor or acceptor level. These results aren't independent: the hybrids start from r²SCAN's structures and spins, or from each other's, and try no other charge, and r²SCAN takes HSE06's band edges.", "formation_energy_from_the_elements_in_mid_gap": {"about": "The guest comes from its element at 0 K, and any atom that it replaces returns to its own, so no compound limits their chemical potentials. The Fermi level is in the middle of HSE06's gap, and each method has its own lowest charge there. The elements have r²SCAN's structures and magnetic orders in each method, but for weak moments and moves worth under 0.05 eV, and any change that r²SCAN found in a larger supercell is added in each. Unless it's noted otherwise, the r²SCAN and rev-vdW-DF2 values are VASP's, shifted by our DFT code's difference from it on single points in r²SCAN. The HSE06 value comes from the same code and supercells as its levels, with no dispersion forces. The rev-vdW-DF2 value comes from single points in VASP on r²SCAN's structures and spins, at each charge within 0.5 eV of the lowest in r²SCAN. HSE06's and rev-vdW-DF2's formation energies haven't been checked against measurements. HSE06's value rests on elemental Sc, and a hybrid is poorly suited to a metal with partly filled d bands.", "r²SCAN": {"program": "VASP, shifted towards our DFT code", "charge": 0, "energy_eV": -0.31}, "HSE06": {"program": "our DFT code", "charge": 0, "energy_eV": -0.33, "by_charge_with_fermi_level_at_valence_band_top_eV": {"0": -0.33}}, "rev-vdW-DF2": {"program": "VASP, shifted towards our DFT code", "charge": 0, "energy_eV": -0.1}, "agreement": {"on_the_sign": "too near zero to tell", "spread_eV": 0.23, "spread_as_percent_of_the_mean_size": 93}}, "explaining_quantities": {"about": "These are for the first supercell, and the charges that came out stable, except those whose energy is only an estimate. Each functional relaxes from the last one's structure, and stops once it's predicted to gain under 8 meV more (16 in r²SCAN, after its first step), so distances may be a few hundredths of an Å off its own minimum, or still the last one's. One k-point can split bonds that should be equal, by as much as 6% for a soft centre in a narrow gap, and so a splitting of that size doesn't show a real distortion. A guest's move off its site may be false too. Orbitals are Kohn–Sham ones at the supercell's one k-point, which misses the band edges, and count from that functional's own valence-band top with no correction for the cell's charge, so they aren't transition levels. The nearest atoms needn't all be bonded.", "host_band_edges_on_r²SCAN's_structure_with_the_mean_potentials_aligned": {"r²SCAN": {"valence_band_top_eV": 0.0, "conduction_band_bottom_eV": 1.93}, "HSE06": {"valence_band_top_eV": -0.3, "conduction_band_bottom_eV": 1.98}}, "host_static_permittivity_in_r²SCAN_principal_values": [9.5, 9.5, 9.5], "r²SCAN": {"moments_and_shares": "within VASP's atomic spheres", "nearest_atoms_of_the_replaced_atom_Å": {"P": [2.37, 2.37, 2.37, 2.37]}, "by_charge": {"0": {"nearest_atoms_Å": {"P": [2.51, 2.51, 2.53, 2.54]}, "guest_off_its_site_Å": 0.09, "largest_move_of_a_host_atom_Å": 0.19, "the_cell's_moment_μB": 0, "highest_filled_orbital": {"eV": -0.11, "percent_on_the_guest": 7}, "lowest_empty_orbital": {"eV": 2.36, "percent_on_the_guest": 49}}}}, "HSE06": {"moments_and_shares": "Hirshfeld's and Voronoi's, in our DFT code", "nearest_atoms_of_the_replaced_atom_Å": {"P": [2.37, 2.37, 2.37, 2.37]}, "by_charge": {"0": {"nearest_atoms_Å": {"P": [2.48, 2.49, 2.51, 2.52]}, "guest_off_its_site_Å": 0.08, "largest_move_of_a_host_atom_Å": 0.16, "the_cell's_moment_μB": 0, "highest_filled_orbital": {"eV": -0.17, "percent_on_the_guest": 2}, "lowest_empty_orbital": {"eV": 2.77, "percent_on_the_guest": 13}}}}, "DD-RSH-CAM": {"moments_and_shares": "Hirshfeld's and Voronoi's, in our DFT code", "nearest_atoms_of_the_replaced_atom_Å": {"P": [2.37, 2.37, 2.37, 2.37]}, "by_charge": {"0": {"nearest_atoms_Å": {"P": [2.49, 2.49, 2.51, 2.52]}, "guest_off_its_site_Å": 0.08, "largest_move_of_a_host_atom_Å": 0.16, "the_cell's_moment_μB": 0, "highest_filled_orbital": {"eV": -0.17, "percent_on_the_guest": 2}, "lowest_empty_orbital": {"eV": 2.99, "percent_on_the_guest": 11}}}}}, "structure": {"host": {"relaxed_in": "r²SCAN", "relaxed_by": "our DFT code", "cell": {"a": 5.478}, "sites": [["Al", "4a", 0, 0, 0], ["P", "4c", 0.25, 0.25, 0.25]], "starting_structure": "a measured one from the Crystallography Open Database"}, "defect_in_r²SCAN": {"supercell_vectors_Å": [[-8.218, 0.0, 8.218], [0.0, 8.218, 8.218], [-8.218, 8.218, 0.0]], "the_16_nearest_atoms_from_the_guest_by_charge_Å": {"0": [["P", 1.46, -1.39, -1.49], ["P", -1.49, -1.39, 1.46], ["P", 1.42, 1.53, 1.42], ["P", -1.44, 1.52, -1.44], ["Al", 2.76, -2.69, -0.01], ["Al", -0.02, -2.69, 2.76], ["Al", -0.01, -2.68, -2.78], ["Al", -2.79, -2.69, -0.01], ["Al", 2.74, 0.09, 2.74], ["Al", -2.76, 0.09, -2.76], ["Al", 2.75, 0.09, -2.78], ["Al", -2.78, 0.09, 2.75], ["Al", -0.02, 2.83, 2.74], ["Al", 2.74, 2.84, -0.02], ["Al", -0.01, 2.83, -2.75], ["Al", -2.76, 2.83, -0.01]]}}}, "notes": {"on all the methods": ["Charges from +2 to −2 were calculated, in a supercell of 54 atoms whose images lie 11.6 Å apart. There, at one mean-value k-point, away from Γ, VASP relaxed 21 defect structures with PBEsol, and then, with r²SCAN, the best at each charge that the defect held. A relaxation stops, often at its first step in the second functional, once it is predicted to gain under 4 meV more in the first or 8 meV in the second (16 after its first step), and that gain is counted. One that runs out of steps may have up to 50 meV left. The size correction (after Kumagai and Oba) uses a static permittivity of 9.5. Of the structures in PBEsol, 4 began from random distortions, at a charge of 0. Where PBEsol left other forms near the best there, the lowest few were relaxed in r²SCAN too. That stage found no clearly lower state that is counted.", "An electron that might trap itself beside it wasn't sought.", "Only the nearest neighbours are listed, so longer bonds may be left out.", "Every value leaves out spin–orbit coupling, which in r²SCAN narrows the host's gap by 0.02 eV (1%).", "The host was relaxed with its symmetry kept. On a coarser k-mesh that both codes took, VASP's gap with the supercell's PAW files differs from our DFT code's in HSE06 by +0.004 eV (+0.2%), and in DD-RSH-CAM by +0.014 eV (+0.6%).", "DD-RSH-CAM's share of exact exchange comes from the electronic permittivity in r²SCAN, and wasn't made self-consistent. Fitted to the screening in the random-phase approximation on r²SCAN's bands, its inverse range is 1.23 Å⁻¹.", "The search can still miss a lower structure. In 91 settled defects of a random sample, twelve further random starting structures at each charge that they held lowered the least energy at some Fermi level by over 0.1 eV in 11, in r²SCAN's first supercell. The median of those falls was 0.4 eV (17% of the gap), and the largest 1.9 eV. Counting unstable charges too, 27 of 424 states fell by over 0.1 eV. This record's values include no such further random structures.", "To scale any error here, 0.1 eV is 4.4% of this crystal's gap in HSE06. The tests and other runs of ours that the methods' notes cite mostly used earlier builds of the programs."], "on r²SCAN": ["Aligned by the mean electrostatic potential, HSE06's valence-band top lies 0.30 eV below r²SCAN's, and its conduction-band bottom 0.05 eV above r²SCAN's, whose gap is 1.93 eV with the supercell's settings. Unless it is said below, a deep level stays put while those edges move, so its depth changes by that edge's shift.", "With r²SCAN, VASP also relaxed the states that are stable or nearly so in a larger supercell, of 128 atoms whose images lie 15.5 Å apart, and corrected them likewise. That changed their energies by −0.02 eV at 0. The results include those changes, while the structures are the first cell's. Any other charge takes the change of the nearest one that was repeated. Counting from the valence-band top, the first cell alone gave no level in the gap.", "The defect is neutral at every Fermi level, with no level in the gap.", "At a charge of 0, it has 4 P at 2.51 to 2.54 Å, where Al had 4 P at 2.37 Å.", "Where Sc has a partly filled d or f shell, its levels are less sure, since r²SCAN misplaces such a shell.", "With the Fermi level at the valence-band top, the formation energy is 2.79 eV at a charge of +2 and 7.61 eV at −2. By these runs those charges are never stable, and in a larger cell the defect may not keep them.", "At a charge of −1, where it isn't stable, the last carriers may be the band's own, which only so small a cell holds near the defect.", "The chemical potentials rest on energies at 0 K in r²SCAN, by our DFT code, of the elements, the host and any competing phases, each relaxed within its symmetry and searched for lower magnetic states in small cells. Those phases were picked from lists of known and predicted crystals by earlier calculations and learned potentials' estimates, so one may have been missed. Unmeasured cells that seem to be only the host with a little of the guest weren't counted.", "The formation energy depends only on the difference between the two chemical potentials, and other pairs may give the same."], "on HSE06": ["Our DFT code then relaxed the perfect cell and four of the defect's structures in HSE06, on the same lattice. The perfect cell's atoms hardly moved. The valence-band top is the perfect cell's highest level, moved by HSE06's step from its k-point to the true top, and the gap of 2.3 eV is HSE06's by our DFT code.", "At each structure's end our DFT code searched for a lower electronic state, with the net spin free. The atoms were held in that search, so it can miss a state that is lower only once they have moved. For the states that count it found none more than 0.03 eV lower.", "With r²SCAN, VASP also relaxed the states that are stable or nearly so in a larger supercell, of 128 atoms whose images lie 15.5 Å apart, and corrected them likewise. That changed their energies by −0.02 eV at 0. HSE06 wasn't run in that cell, and its energies at those charges are given the same changes. Any other charge takes the change of the nearest one that was repeated.", "The defect is neutral at every Fermi level, with no level found in the gap. No positive state was found to be stable in the gap. No negative state was found to be stable in the gap (though the crossing (0/−1) lies only 0.47 eV inside the conduction band).", "Counting from the valence-band top, the study from r²SCAN's energies, in the same gap, has no level in the gap.", "At a charge of 0, it has 4 P at 2.48 to 2.52 Å, where Al had 4 P at 2.37 Å.", "The defect's own relaxation in HSE06 gained 0.02 eV at +2, 0.01 eV at 0, 0.01 eV at −1 and 0.01 eV at −2.", "Where Sc has a partly filled d or f shell, its levels are less sure, since its starting structures and spins come from semilocal functionals, and a hybrid too can misplace such a shell."], "on DD-RSH-CAM": ["Our DFT code then relaxed the perfect cell and four of the defect's structures in DD-RSH-CAM, on the same lattice. The perfect cell's atoms hardly moved. The valence-band top is the perfect cell's highest level, moved by DD-RSH-CAM's step from its k-point to the true top, and the gap of 2.5 eV is DD-RSH-CAM's by our DFT code. DD-RSH-CAM's share of exact exchange falls from 100% at short range to 14% at long range, which is the inverse of the crystal's electronic permittivity, and is half way between at 0.4 Å.", "At each structure's end our DFT code searched for a lower electronic state, with the net spin free. The atoms were held in that search, so it can miss a state that is lower only once they have moved. For the states that count it found none more than 0.03 eV lower.", "With r²SCAN, VASP also relaxed the states that are stable or nearly so in a larger supercell, of 128 atoms whose images lie 15.5 Å apart, and corrected them likewise. That changed their energies by −0.02 eV at 0. DD-RSH-CAM wasn't run in that cell, and its energies at those charges are given the same changes. Any other charge takes the change of the nearest one that was repeated.", "The defect is neutral at every Fermi level, with no level found in the gap. No positive state was found to be stable in the gap (though the crossing (+2/0) lies only 0.48 eV inside the valence band). No negative state was found to be stable in the gap (though the crossing (0/−1) lies only 0.36 eV inside the conduction band).", "Counting from the valence-band top, the study from r²SCAN's energies, in HSE06's gap of 2.3 eV, has no level in the gap.", "At a charge of 0, it has 4 P at 2.49 to 2.52 Å, where Al had 4 P at 2.37 Å.", "The defect's own relaxation in DD-RSH-CAM gained 0.02 eV at +2, 0.00 eV at 0, 0.00 eV at −1 and 0.01 eV at −2.", "Where Sc has a partly filled d or f shell, its levels are less sure, since its starting structures and spins come from semilocal functionals, and a hybrid too can misplace such a shell."]}, "run_times": ["HSE06 single point, with a search for lower states, in our DFT code (54 atoms): 66 s on 8 vCPUs (AMD EPYC).", "HSE06 relaxation, with a search for lower states, in our DFT code, 5 runs (54 atoms): 26 to 325 s each on 8 vCPUs (AMD EPYC, Intel Xeon).", "HSE06 band edges of the host in our DFT code (2 atoms): 4 s on 16 vCPUs (AMD EPYC).", "DD-RSH-CAM single point, with a search for lower states, in our DFT code (54 atoms): 87 s on 8 vCPUs (AMD EPYC).", "DD-RSH-CAM relaxation, with a search for lower states, in our DFT code, 5 runs (54 atoms): 34 to 740 s each on 8 vCPUs (AMD EPYC, Intel Xeon).", "DD-RSH-CAM band edges of the host in our DFT code (2 atoms): 5 s on 16 vCPUs (AMD EPYC).", "HSE06 single point of a reference in our DFT code, 2 runs (1 to 2 atoms): 11 to 18 s each on 8 vCPUs (AMD EPYC).", "r²SCAN single point, with a search for lower states, in our DFT code, 2 runs (54 atoms): 22 to 51 s each on 8 vCPUs (AMD EPYC, Intel Xeon).", "r²SCAN single point of a reference in our DFT code, 2 runs (1 to 2 atoms): 5 to 11 s each on 8 vCPUs (AMD EPYC, Intel Xeon)."]}